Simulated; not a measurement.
{"formula": "Ca8AsP3Br4", "space_group": "R-3m", "property": "band gap", "method": {"name": "HSE06, without phonons or spin–orbit coupling, but for the values that name the coupling", "program": "dft", "known_error": "In our tests on 150 semiconductors to which it gave 1 to 4 eV, HSE06 missed the measured gap by 0.3 eV on average, and was up to about 1 eV too narrow in ionic ones."}, "notes": ["Whether the gap is direct is left open, since the calculated cell is nearly 4 copies of a smaller one, whose bands it folds together."], "values": {"band_gap_eV": 2.22, "gap_type": null, "least_direct_gap_eV": null, "band_gap_with_spin_orbit_eV": 2.18}, "structure": {"cell": {"a": 8.455, "c": 20.892}, "sites": [["Ca", "6c", 0, 0, 0.2648], ["Ca", "18h", 0.1648, 0.8352, 0.5977], ["As", "3a", 0, 0, 0], ["P", "9e", 0.5, 0, 0], ["Br", "3b", 0, 0, 0.5], ["Br", "9d", 0.5, 0, 0.5]], "relaxed_in": "r²SCAN+rVV10", "starting_structure": "a calculated one from the Alexandria database"}, "ground_state": {"method": "r²SCAN+rVV10", "program": "dft", "energy_above_hull_meV_per_atom": 4, "band_gap_eV": 1.76, "magnetic_order": "none"}, "notes_on_the_results": {"notes": ["The gap with spin–orbit coupling is HSE06's, less the 0.04 eV that the coupling takes from the gap in r²SCAN on this structure."]}, "run_times": {"this_property": ["HSE06 single point with band energies (16 atoms, 3×3×3 k-mesh, bands at 3 k-points): 37 s on 16 vCPUs (Intel Xeon).", "r²SCAN single point, 2 runs (16 atoms): 7 s (3×3×3 k-mesh) and 10 s (98 k-points) on 4 vCPUs.", "r²SCAN single point with band energies (16 atoms, 3×3×3 k-mesh, bands at 35 k-points): 9 s on 16 vCPUs (AMD EPYC).", "r²SCAN single point with band energies (16 atoms, 3×3×3 k-mesh, bands at 3 k-points): 6 s on 4 vCPUs (AMD EPYC).", "r²SCAN+SOC single point with band energies (16 atoms, 3×3×3 k-mesh, with a search for the band edges over many further k-points): 11 s on 16 vCPUs (Intel Xeon).", "Together these used 17 vCPU-minutes.", "Of these, the runs added for a study of the band edges with spin–orbit coupling (methods run: r²SCAN, r²SCAN+SOC) used 6.9 vCPU-minutes.", "A calculation may also rest on runs that weren't added for it."]}}